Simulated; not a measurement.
{"material": "amorphous Sm₀.₇Si₀.₃O₁.₆₅ on GaN", "family": "amorphous insulators on GaN and silicon carbide", "design": {"channel": "GaN", "host": "Sm", "guest": "Si", "share": 0.3, "nitrogen": 0}, "what": "band alignment of amorphous Sm₀.₇Si₀.₃O₁.₆₅ on GaN(0001)", "method": "The line-up is the mean of 10 stacks in r²SCAN, and the insulator's edges are the median of 6 vibrating cells in dielectric-dependent PBE0. All were quenched with the learned potential PET-MAD. The channel's edges are HSE06's, with spin–orbit coupling. The code is our DFT code, but for the channel's lattice and spin–orbit shift and the permittivity, which are VASP's. The interfaces are abrupt, with no interlayer. A stack has a gap if r²SCAN gives it over 0.3 eV at its one k-point. The others are averaged in, and the barriers are unsound if they are the majority. The optical permittivity is from r²SCAN in VASP.", "check_against_measurements": {"summary": "Barriers for holes were compared with 18 photoemission values from three groups, mostly of simple oxides on GaN. A change of insulator within one group's values was 0.63 eV off, against 1.03 eV for predicting no change, but among the metal oxides alone it was hardly better than predicting no change. Barriers for electrons failed the same check (1.6 eV off, no better than no change), and oxynitrides, the interface's own dipole and the other properties are unchecked.", "properties": {"barrier for holes": {"bar": "missed, with an error in a change of 0.63 eV, where 0.5 was allowed and predicting no change gives 1.03", "least_change_taken_as_resolved": "0.65 eV"}}, "failed": {"barrier for electrons": "an error in a change of 1.63 eV, against a bar of 0.50 and 1.60 for predicting no change"}}, "known_limit": "Against 12 measured cases on GaN and SiC, ten of this method's conduction edges were within about 0.8 eV, as often high as low. MgO's was about 3 eV too low, and that of an oxide of Al and Ti 1.5 eV too high. So a change in the barrier for electrons between insulators was no better than predicting none. Where our DFT code holds a lanthanide's 4f shell in the core, it uses pslibrary's PAW files with an added f projector. That projector was set by agreement with VASP, so a repeat in VASP isn't wholly independent.", "caveats": ["The learned potential treated Sm as Y. DFT has Sm with its 4f shell in the core, so the edges leave out any 4f levels.", "By our own rule, a cell is partly crystallised if its cations' strongest Bragg peak is over half a perfect crystal's. Glassy ones have 0.15 to 0.4 of it, and some lie between.", "The hybrid's gaps of these glasses can miss those of real films by about 2 eV either way. Silica's is 9.9 eV against a measured 8.9 (Afanas'ev and Stesmans, 2000), and MgO's barriers on GaN are 2.3 eV for holes and 0.1 for electrons, against a measured 1.2 and 2.8 (Supardan and colleagues, 2019)."], "percent_of_stacks_with_a_gap": 100.0, "channel_gap_ev": 3.154, "values": {"electron_barrier_ev": 1.751, "hole_barrier_ev": 1.199, "insulator_gap_ev": 6.104, "density_g_cm3": 5.885, "optical_permittivity": 3.447}, "standard_errors_of_sampling": {"electron_barrier_ev": 0.136, "hole_barrier_ev": 0.134, "insulator_gap_ev": 0.064, "density_g_cm3": 0.119, "optical_permittivity": 0.058}, "partly_crystallised_but_counted_with_the_rest": {"stacks": "0 of 10", "cells_of_the_glass": "1 of 6"}, "definitions": "The barrier for holes is the channel's valence edge less the insulator's, and that for electrons is the insulator's conduction edge less the channel's. By our own rule, the glass's valence edge passes over one filled level for every 20 anions, which in oxides usually puts it 0.2 to 0.7 eV under the highest, and with nitrogen can put it further. Its conduction edge passes over up to as many empty levels that are spread over fewer than ten atoms.", "run_times": ["r²SCAN and HSE06 on the channel's crystal in our DFT code (4 atoms): 11 s on 16 vCPUs (Intel Xeon).", "melt, quench and vibrations of the glass with PET-MAD, 6 runs (98 atoms): 965 to 2,039 s each on 4 vCPUs (AMD EPYC, Intel Xeon).", "r²SCAN relaxation of the glass in our DFT code, 6 runs (98 atoms): 148 to 1,023 s each on 16 vCPUs (Intel Xeon).", "levels of the glass in our DFT code, once with HSE06 and twice with dielectric-dependent PBE0, 6 runs (98 atoms): 251 to 638 s each on 16 vCPUs (Intel Xeon).", "melt and quench of the insulator on the channel with PET-MAD, 10 runs (283 atoms): 1,147 to 3,467 s each on 16 vCPUs (AMD EPYC).", "r²SCAN relaxation of the stack in our DFT code, 10 runs (373 atoms): 385 to 1,475 s each on 16 vCPUs (AMD EPYC, Intel Xeon)."]}